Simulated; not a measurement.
{"formula": "Pd5Te2", "space_group": "C2/c", "property": "orbital make-up of the electronic states", "method": {"name": "r²SCAN, with Löwdin's projections of the states", "program": "our DFT code", "known_error": "In our tests on 61 crystals, our DFT code and VASP agreed within 0.05 eV on a centre and 1 point on a share nine times in ten, but another choice of orbitals often changes a share by 10 to 60% of itself, and typically moves a centre by 0.1 eV, or by 0.3 for an early metal's d and 0.7 for a metal's p."}, "notes": ["Our DFT code projects the states on free atoms' orbitals, made orthogonal by Löwdin's method, and our own script averages over energy, so counts and shares are approximate.", "A shell's centre is the mean energy of the middle 80% of its filled states, over all its element's atoms, and its marks are the means around their 10% and 90% points. Its count includes its share of the bonds, so a formally empty shell has one too.", "Energies are from the Fermi level, and states are counted down to −12 eV, or −17 for Te 5s and Te 5p. A shell may have gaps between its marks, so its centre is a mean and needn't be a level. Weight in a distant band can pull a mark far out, and the centre too.", "Densities of states are of both spins, and are converged to about 5%, except beside narrow peaks and in dips. Those at the Fermi level are averaged over about 0.1 eV, so beside a steep edge they take in its tail.", "The rest of the states lies in shells that aren't named, such as most elements' outer s, or in no orbital, as between the atoms. Most metals' empty p shells aren't projected on, so their neighbours' counts and shares take in part of that weight.", "These states are calculated without spin–orbit coupling, which would split Te 5p."], "caution": "The crystal's structure or ground state is in some doubt; see the notes after the results.", "values": {"filled_shells": {"Pd 4d": {"electrons_per_atom": 9.3, "centre_eV": -2.76, "lower_mark_eV": -4.8, "upper_mark_eV": -1.2}, "Te 5s": {"electrons_per_atom": 1.7, "centre_eV": -12.43, "lower_mark_eV": -13.3, "upper_mark_eV": -4.9}, "Te 5p": {"electrons_per_atom": 3.9, "centre_eV": -4.79, "lower_mark_eV": -6.6, "upper_mark_eV": -1.0}}, "states_at_the_fermi_level_per_eV_per_atom": 0.37, "mean_states_per_eV_per_atom_in_ranges_from_the_fermi_level": {"−1.5 to 0 eV": 0.91, "−0.3 to 0 eV": 0.37, "0 to 0.3 eV": 0.42, "0 to 1.5 eV": 0.39}, "shares_at_the_fermi_level_percent": {"Pd 4d": 52, "Te 5p": 31, "Te 5s": 4, "the rest": 13}, "states_at_the_fermi_level_per_eV_per_atom_of_its_element": {"Pd 4d": 0.27, "Te 5s": 0.051, "Te 5p": 0.39}}, "structure": {"cell": {"a": 12.973, "b": 4.907, "c": 8.028, "beta": 93.43}, "sites": [["Pd", "4e", 0, 0.1207, 0.25], ["Pd", "8f", 0.0729, 0.389, 0.8931], ["Pd", "8f", 0.2096, 0.2849, 0.1735], ["Te", "8f", 0.1288, 0.2065, 0.6014]], "relaxed_in": "r²SCAN", "starting_structure": "a calculated one from the Alexandria database"}, "ground_state": {"method": "r²SCAN", "program": "our DFT code", "energy_above_hull_meV_per_atom": 40, "magnetic_order": "none"}, "notes_on_the_results": {"notes": ["Within 1.5 eV of the Fermi level the density of states, per eV and atom and averaged over about 0.1 eV, is highest (1.77) at the lower end of that range. Within 1.5 eV of the Fermi level it is lowest (0.12) at the upper end of that range.", "The remaining notes are on the crystal's structure and ground state.", "Another structure of this formula, one from OQMD in space group C2/m, lies 8 meV per atom below the crystal."]}, "run_times": {"this_property": ["Our DFT code, r²SCAN single point with density of states (14 atoms, 320 k-points, 1,568-point k-mesh for the density of states): 2.6 min on 16 vCPUs (Intel Xeon)."]}}